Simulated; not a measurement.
{"kind": "a ferroelectric domain wall's energy and its barrier to moving", "material": "BaTiO₃", "phase": "the tetragonal perovskite (P4mm), whose non-polar parent is cubic", "condition": "a bulk crystal strained across its polar axis, by −0.5% in both directions, with c relaxed, as in a film", "wall": "180° wall on (100)", "method": "Plane-wave PAW DFT at 0 K, with no applied field and no zero-point energy, in our DFT code, whose builds are named with the runs below. The main method is r²SCAN+rVV10, on whose forces the structures were relaxed. The periodic cell has 45 sites and two walls, and is 36 Å long. Its first two vectors are the single domain's, and its third was free, under that domain's own stress, so that the energies are enthalpies. The two domains were joined at a plane and relaxed, from 2 starts. The learned potential PET-MAD then relaxed 15 shaken or shifted copies of one wall, and found no other low form that passed our tests. The step is a climbing elastic band of 5 images, on which one wall moves by 3.95 Å to its next like place, everywhere at once. PET-MAD relaxed 2 starting paths, and DFT 1 of them, with steps that the potential proposed. All that was done again in r²SCAN and PBEsol, each from its own relaxed crystal. The values in LDA and HSE06 are single points on the main method's structures, which tend to agree better than separate relaxations would. In one test such points' barriers in the LDA and HSE06 changed by 15 mJ/m² with the cell's length, or about a fifth of a typical 180° wall's. Our DFT code's energies are on a 6×6×1 k-mesh through Γ, where the relaxations had it shifted, at a cutoff of 540 eV (510 in HSE06). Its search for lower electronic states was on for each of those points, which were closed shells, without spin. A real wall moves far more easily, by small nuclei and with the help of heat.", "numerical_checks": "In a few early wurtzites and PbTiO₃, VASP's wall energies and barriers on the same structures lay within 3% of these. In 19 walls a search three times as wide changed no energy by over 0.1%, and lowered no barrier by over 3.4 mJ/m² (7%). In short cells of 17 wurtzites and PbTiO₃ the RPA's wall energies lay 3 to 14% over r²SCAN's, and its barriers within 9%. In AgI, CuI and CuBr its energies were 25 to 290% higher, and its barriers up to 41%. In nine fluorites its energies lay within 3%, but for the Pbca wall's, which were about 10 mJ/m² (35 to 71%) lower, and its barriers were up to 54% higher. In longer cells GaN's values moved by under 1%, and the energy and barrier of PbTiO₃'s 90° wall by 1.5 and 11%.", "series": ["The 180° wall on (100), in bulk BaTiO₃ that is strained across its polar axis, changing the biaxial strain"], "lab_check": "No measured barrier or binding energy was found, nor any directly measured wall energy, so those are unchecked. The check on walls' widths was missed. In the main method PbTiO₃'s 90° wall has a width 2ξ of 3.5 Å, against 10 to 15 Å imaged at room temperature (65 to 77% less), and its energy of 70 mJ/m² is 40% above an estimate from those images (both as quoted in arXiv:cond-mat/0109257). Its 180° wall on SrTiO₃'s lattice goes from −90% to +90% in 1.4 cells, against 2 to 3 (arXiv:2209.01912). BaTiO₃'s 90° wall couldn't be compared, since its unstrained tetragonal phase is unstable at 0 K. PbTiO₃'s c/a is 1.086 in the main method and 1.167 in plain r²SCAN, against 1.064 at room temperature (2 and 10% more; doi:10.1107/S2052520616005114). Fe paired with an oxygen vacancy pins walls more than Nb does, as the hardening of PZT suggests (PMC5458888).", "doubts": ["Some of these results are doubtful; see the notes after them."], "wall_energy_mJ_per_m2": {"r²SCAN+rVV10": 11.7, "r²SCAN": 15.3, "LDA": 13.7, "HSE06": 13.3}, "frame": "The wall lies in the xy plane, with the domain A above it and B below, and a step moves it upwards, so that B grows. From the non-polar parent, A's cations are shifted against its anions towards +x, and B's towards −x, and at a 90° wall both towards +z as well. A row is a line of atoms along x.", "in_r²SCAN+rVV10": {"single_domain": {"lattice_Å": {"a": 3.947, "c": 4.093}, "tensile_stress_GPa": {"a": -1.5, "c": 0.0}, "change_of_polarisation_as_the_wall_passes_by_Berry_phases_µC_per_cm2": 75.1}, "expansion_across_the_wall_pm": 0, "offset_of_A's_Ti_lattice_from_B's_along_x_and_y_pm": [24, 0], "width_2ξ_of_a_tanh_profile_Å": 2.2, "largest_polar_shift_along_y_in_the_wall_Å": 0.02, "rows_across_the_wall": {"columns": "element, height above the wall (Å), shift along x (Å) from the middle of its 12 or 6 oxygens", "rows": ["Ba -7.9 -0.103", "Ti -5.9 -0.175", "Ba -4.0 -0.102", "Ti -2.0 -0.166", "Ba 0.0 0.000", "Ti 2.0 0.165", "Ba 3.9 0.102", "Ti 5.9 0.175", "Ba 7.9 0.103"]}, "bonds_and_charges": {"about": "An ion's neighbours are the counter-ions within 1.27 times the mean of its three shortest bonds.", "in_a_domain": {"Ti": {"ions_by_number_of_neighbours": {"6": 1}, "shortest_mean_longest_bond_Å": [1.832, 2.002, 2.261], "least_and_most_Bader_charge": [2.3, 2.3]}, "O": {"least_and_most_Bader_charge": [-1.3, -1.27]}, "Ba": {"ions_by_number_of_neighbours": {"12": 1}, "shortest_mean_longest_bond_Å": [2.782, 2.827, 2.905], "least_and_most_Bader_charge": [1.57, 1.57]}}, "within_2.9_Å_of_the_wall": {"Ti": {"ions_by_number_of_neighbours": {"6": 2}, "shortest_mean_longest_bond_Å": [1.837, 2.002, 2.255], "least_and_most_Bader_charge": [2.3, 2.3]}, "O": {"least_and_most_Bader_charge": [-1.3, -1.27]}, "Ba": {"ions_by_number_of_neighbours": {"12": 1}, "shortest_mean_longest_bond_Å": [2.792, 2.827, 2.873], "least_and_most_Bader_charge": [1.57, 1.57]}}, "the_same_at_the_top_of_the_step": {"Ba": {"ions_by_number_of_neighbours": {"12": 2}, "shortest_mean_longest_bond_Å": [2.762, 2.828, 2.919], "least_and_most_Bader_charge": [1.57, 1.57]}, "O": {"least_and_most_Bader_charge": [-1.32, -1.28]}, "Ti": {"ions_by_number_of_neighbours": {"6": 1}, "shortest_mean_longest_bond_Å": [1.887, 1.999, 2.062], "least_and_most_Bader_charge": [2.31, 2.31]}}}}, "in_r²SCAN": {"lattice_Å": {"a": 3.952, "c": 4.145}, "tensile_stress_GPa": {"a": -1.4, "c": 0.0}, "change_of_polarisation_as_the_wall_passes_by_Berry_phases_µC_per_cm2": 85.8, "width_2ξ_Å": 2.2}, "band_edges": {"about": "On the k-mesh, with the potentials lined up in the middles of the domains.", "r²SCAN+rVV10": {"gap_of_a_single_domain_eV": 2.278, "gap_of_the_cell_with_walls_eV": 2.271, "shifts_of_its_valence_and_conduction_edges_eV": [0.0, -0.01]}, "HSE06": {"gap_of_a_single_domain_eV": 3.367, "gap_of_the_cell_with_walls_eV": 3.358, "shifts_of_its_valence_and_conduction_edges_eV": [0.0, -0.01]}}, "structure_in_r²SCAN+rVV10": {"about": "The atoms within 5.5 Å of the plane where the domains were joined, in Å.", "cell": [[4.093, 0.0, 0.0], [0.0, 3.947, 0.0], [-0.001, 0.0, 35.535]], "atoms": ["Ba -0.056 0.001 -3.946", "O 2.071 1.974 -3.945", "Ti 1.921 1.981 -1.974", "O 0.084 1.974 -1.974", "O 2.077 -0.003 -1.969", "Ba -0.010 0.004 0.003", "O 2.036 1.971 0.005", "Ti 2.150 1.986 1.978", "O -0.105 1.973 1.981", "O 1.995 -0.006 1.977", "Ba 0.035 0.003 3.952", "O 2.000 1.972 3.954"]}, "notes_on_the_results": {"doubts": ["In r²SCAN: Another start fell lower, by changing the domains themselves.", "In PBEsol there is no value, since the domains didn't keep their structure.", "In r²SCAN: The step's two ends should be alike, but differ by 12% of its barrier."]}, "run_times": ["r²SCAN+rVV10 relaxation of the unit cell in our DFT code, with starts or steps proposed by the learned potential PET-MAD, and its Berry phases, 2 runs (5 atoms): 32 to 33 s each on 8 vCPUs (AMD EPYC).", "r²SCAN+rVV10 relaxations and elastic bands of a clean wall in our DFT code, with starts or steps proposed by the learned potential PET-MAD (45 atoms): 1,239 s on 8 vCPUs (AMD EPYC).", "r²SCAN+rVV10 single points in our DFT code, with a search for lower electronic states (45 atoms): 116 s on 16 vCPUs (AMD EPYC).", "LDA single points in our DFT code, with a search for lower electronic states (45 atoms): 34 s on 16 vCPUs (AMD EPYC).", "HSE06 single points in our DFT code, with a search for lower electronic states (45 atoms): 37 s on one H200.", "r²SCAN relaxation of the unit cell in our DFT code, with starts or steps proposed by the learned potential PET-MAD, and its Berry phases, 2 runs (5 atoms): 33 s each on 8 vCPUs (AMD EPYC).", "r²SCAN relaxations and elastic bands of a clean wall in our DFT code, with starts or steps proposed by the learned potential PET-MAD (45 atoms): 980 s on 8 vCPUs (AMD EPYC).", "r²SCAN single points in our DFT code, with a search for lower electronic states (45 atoms): 119 s on 16 vCPUs (AMD EPYC).", "PBEsol relaxation of the unit cell in our DFT code, with starts or steps proposed by the learned potential PET-MAD, and its Berry phases, 2 runs (5 atoms): 22 to 43 s each on 8 vCPUs (AMD EPYC).", "PBEsol relaxations and elastic bands of a clean wall in our DFT code, with starts or steps proposed by the learned potential PET-MAD (45 atoms): 364 s on 8 vCPUs (AMD EPYC)."]}